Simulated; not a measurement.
{"formula": "Ru3Sn7", "space_group": "Im-3m", "property": "relaxed structure and ground state", "method": {"name": "BEEF-vdW", "program": "VASP 6.6.1", "in_general": "The crystal is relaxed with density functional theory in VASP, a plane-wave PAW code, using BEEF-vdW, a nonlocal van der Waals functional that was trained on molecules, solids and surfaces, with spin. DFT starts from a learned potential's guess (PET-MAD or PET-OMat) where that lies near the starting structure, and from the starting structure too where the guess goes far. A few collinear magnetic orders are tried wherever a moment survives, and the relaxation keeps the starting symmetry unless such an order lowers it. All this is at 0 K, for perfectly ordered crystals, without zero-point energy, spin–orbit coupling or a Hubbard U. VASP gives the energies, forces and stresses, and our own optimiser moves the atoms and the cell, with the stress corrected for the finite cutoff."}, "values": {"volume_Å3_per_atom": 21.6, "density_g_per_cm3": 8.72, "formation_energy_eV_per_atom": -0.15, "band_gap_eV": 0.0, "magnetic_order": "none"}, "structure": {"cell": {"a": 9.524}, "sites": [["Ru", "12e", 0.345, 0, 0], ["Sn", "12d", 0.25, 0, 0.5], ["Sn", "16f", 0.1607, 0.1607, 0.1607]], "relaxed_in": "BEEF-vdW", "starting_structure": "a measured one from the Crystallography Open Database", "before_relaxation": {"space_group": "Im-3m", "cell": {"a": 9.353}, "sites": [["Ru", "12e", 0.3451, 0, 0], ["Sn", "12d", 0.25, 0, 0.5], ["Sn", "16f", 0.1611, 0.1611, 0.1611]]}}, "measured": ["Measured at an unlisted temperature: a = 9.353 Å (Eriksson and Lanner, Acta Crystallographica E, 2001; COD 2200583). The relaxed volume is 5.6% larger. In the measured cell, the relaxed fractional coordinates put every atom within 0.01 Å of its measured place."], "notes_on_the_results": {"notes": ["Relaxed Ru₃Sn₇: space group Im-3m, 20 atoms in the primitive cell, 21.60 Å³ per atom, 8.72 g/cm³", "Neighbours: Ru has 8 Sn (4 at 2.79 and 4 at 2.80 Å) and 1 Ru at 2.95 Å. Sn1 has 4 Ru at 2.80 Å and 4 Sn at 3.37 Å. Sn2 has 3 Ru at 2.79 Å and 4 Sn (1 at 2.95 and 3 at 3.06 Å).", "Formation energy: −0.150 eV per atom, from hcp Ru (space group P6_3/mmc) and grey Sn (space group Fd-3m).", "Magnetism: no moments. No lower state came from starting with parallel spins.", "Band gap (BEEF-vdW): none, so it is a metal. The density of states at the Fermi level, averaged over about 0.1 eV, is 0.42 per eV per atom."]}, "run_times": {"this_calculation": ["VASP, BEEF-vdW single point, 5 runs (20 atoms): from 71 s (4×4×4 k-mesh, light settings) to 3.7 min (4×4×4 k-mesh) on 32 vCPUs, summing to 13 min.", "The learned potential PET-OMat, finite-difference Hessian to precondition DFT's relaxation (20 atoms): 8 s on 4 vCPUs (Intel Xeon).", "VASP, BEEF-vdW relaxation (20 atoms, 3×3×3 k-mesh, 3 steps): 4.3 min on 32 vCPUs (AMD EPYC).", "VASP, BEEF-vdW single point with band energies (20 atoms, 5×5×5 k-mesh, bands at 32 k-points): 8.4 min on 32 vCPUs (Intel Xeon).", "Together these used 14 vCPU-hours."]}}